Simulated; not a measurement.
{"formula": "Zr2CoP", "space_group": "P2_1/m", "property": "electron–phonon coupling and superconductivity", "method": {"name": "An attempt at harmonic phonons and their coupling to the electrons by linear response in r²SCAN, without spin–orbit coupling, and then at the isotropic Eliashberg equations, with an assumed μ* of 0.13, the conventional value (arXiv:cond-mat/9604124), which we take at the phonons' root mean square energy", "program": "dft", "known_error": "In our tests on 39 superconductors it gave 0.3 to 5.5 times the measured transition temperature, and typically 1.3 times, on 20 its λ was typically 1.5 times the value inferred from experiment, and a few metals that hardly superconduct, or don't, got transitions of up to 12 K."}, "notes": ["The remaining notes are on the crystal's structure and ground state.", "r²SCAN puts the magnetic metals Cr, Fe and Co too low in energy beside many of their compounds, so one that has been made can seem unstable, most of all where that element is among its competing phases."], "caution": "Some of these results are doubtful; see the notes after them.", "structure": {"cell": {"a": 5.245, "b": 3.634, "c": 7.455, "beta": 109.98}, "sites": [["Zr", "2e", 0.2051, 0.25, 0.42], ["Zr", "2e", 0.7247, 0.25, 0.936], ["Co", "2e", 0.1414, 0.25, 0.7889], ["P", "2e", 0.6408, 0.25, 0.2888]], "relaxed_in": "r²SCAN", "starting_structure": "a calculated one from the Materials Project"}, "values": {"electron_phonon_coupling_lambda": null, "superconducting_temperature_K": null}, "ground_state": {"method": "r²SCAN", "program": "dft", "energy_above_hull_meV_per_atom": 12, "magnetic_order": "antiferromagnetic"}, "notes_on_the_results": {"notes": ["No value is given. The ground state has moments, which a run in PBEsol didn't keep, and this calculation is of the crystal without them.", "The run's numbers follow all the same. They may be far off.", "The DFT code relaxed the crystal again in r²SCAN, where its volume is 0.5% smaller. Linear response gave its harmonic phonons and their coupling to the electrons, on a mesh that stands for a supercell 13 Å wide. The electrons' smearing of 0.4 eV, with which the phonons were calculated, can hide a weak charge-density wave. For the sums over the Fermi surface, the phonons and their coupling were interpolated onto a much denser mesh.", "Coupling: λ = 0.51, with 0.67 states per eV per atom at r²SCAN's Fermi level. The phonons that couple have a logarithmic mean of 19.9 meV and a root mean square of 22.1 meV, so λ⟨ω²⟩ = 249 meV². That product goes inversely as the mass of the atoms that move, so it weighs light atoms most, and compares the strength of scattering only between crystals of like masses. The highest phonon is 43.1 meV.", "Phonons under 19.8 meV give half of λ. By wavevector, the 42% of the zone that couples most strongly gives half. The three lowest of the 24 branches give 19%. By the atoms that move, Zr gives 0.30, Co gives 0.14 and P gives 0.07.", "Transition: the isotropic Eliashberg equations give 1.7 K with an assumed repulsion of μ* = 0.13 at the phonons' root mean square energy, 2.8 K with 0.10 and 0.88 K with 0.16. McMillan's formula gives 1.8 K, and Allen and Dynes's 1.9 K.", "The anisotropic equations, which let the gap vary over the Fermi surface as it can in a clean crystal, and follow the density of states away from the Fermi level, give 1.7 K. At a quarter of that temperature, the middle 90% of the states at the Fermi level have gaps of 0.18 to 0.31 meV, a spread of 52% of their mean.", "The coupling makes the electrons 1 + λ = 1.51 times as heavy, and with that their heat capacity over the temperature is γ = 9.54 mJ/(mol K²) per formula unit. The bands alone give a plasma energy of E = 3.2 eV and a Fermi speed of v = 0.31 × 10⁶ m/s, in the mean over directions. Without defects, the London penetration depth is then ħc√(1 + λ)/E = 75 nm. Mitrović's fit gives a superconducting gap of Δ = 0.255 meV for the isotropic transition, and so a coherence length of ħv/(πΔ(1 + λ)) = 172 nm.", "With an eighth of the points on the mesh for the Fermi surface, λ comes out within 1%, and the transition within 0.1 K. The full mesh's density of states is within 3% of the converged one. The phonons' own mesh wasn't refined. At q = (0, 0, 0.5), q = (0, 0.5, 0.5), q = (0.5, 0, 0), q = (0.5, 0, −0.5), q = (0.5, 0.5, 0) and q = (0.5, 0.5, −0.5) in the reciprocal axes of the cell that is given, where a distortion would double the primitive cell, the phonons are merely interpolated, so an instability there could be missed.", "The remaining notes are on the crystal's structure and ground state.", "DFT often gives a metal weak moments that the real one lacks, so this one's may not be real."]}, "run_times": {"this_property": ["r²SCAN single point (8 atoms, 80 k-points): 6 s on 4 vCPUs (AMD EPYC).", "r²SCAN single point (8 atoms, 672 k-points): 10 s on 16 vCPUs (AMD EPYC).", "r²SCAN relaxation (8 atoms, 270 k-points, 5 steps): 9 s on 16 vCPUs (AMD EPYC).", "r²SCAN DFPT electron–phonon coupling with its ground state, Boltzmann resistivity and Eliashberg equations (8 atoms, 324 k-points, 12-point q-mesh, 6,144-point fine k- and q-mesh): 62 min on 60 vCPUs (Intel Xeon).", "Together these used 62 vCPU-hours."]}}